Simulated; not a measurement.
{"formula": "Ba2SrAg3", "space_group": "P4/mmm", "property": "relaxed structure and formation energy", "method": {"name": "r²SCAN", "program": "dft", "known_error": "On alloys and other crystals with few anions or none in our tests, it missed measured formation enthalpies by 0.05 eV per atom and volumes by 1.5% on average. Its competing phases and elements may have used any of our builds. Put on one zero, their energies agreed within 0.13 meV per atom in nine of ten, but about one magnetic run in fifty ended in another state."}, "notes": ["A learned potential took the relaxation's first steps, and DFT finished it. No distortion of lower symmetry was looked for, except any that an order of spins or orbitals brings, so the crystal may be unstable against one.", "The hull is built from a list of measured and predicted phases of these elements, in the same method. Most of those were relaxed by a learned potential and then loosely by DFT, which in a few left the potential's cell as it was.", "In our tests the cohesive energies of 22 transition metals missed by 0.4 eV per atom on average, and a compound carries its elements' errors in proportion.", "The states at the Fermi level are averaged over about 0.1 eV.", "A label such as Ag1 counts that element's sites, in the structure's order.", "The formation energy is relative to bcc Ba, fcc Sr (ferromagnetic in r²SCAN, unlike the real metal; the moments lower that metal by about 8 meV per Sr atom) and fcc Ag.", "Our list of phases has no other structure of this formula, so none was compared."], "structure": {"cell": {"a": 4.041, "c": 11.939}, "sites": [["Ba", "2g", 0, 0, 0.3285], ["Sr", "1a", 0, 0, 0], ["Ag", "1d", 0.5, 0.5, 0.5], ["Ag", "2h", 0.5, 0.5, 0.1474]], "relaxed_in": "r²SCAN", "before_relaxation": {"source": "a calculated one from the Alexandria database", "space_group": "P4/mmm", "cell": {"a": 4.089, "c": 12.028}, "sites": [["Ba", "2g", 0, 0, 0.3288], ["Sr", "1a", 0, 0, 0], ["Ag", "1d", 0.5, 0.5, 0.5], ["Ag", "2h", 0.5, 0.5, 0.1471]]}}, "values": {"formation_energy_eV_per_atom": -0.225, "energy_above_hull_meV_per_atom": 49, "cohesive_energy_eV_per_atom": 2.64, "band_gap_eV": 0.0, "states_at_fermi_level_per_eV_per_atom": 0.92, "unenhanced_sommerfeld_coefficient_mJ_per_K2_per_mol_of_atoms": 2.16, "density_g_per_cm3": 5.84, "volume_Å3_per_atom": 32.49, "magnetic_order": "none", "list_of_orders": [{"order": "parallel spins", "energy_meV_per_magnetic_atom": -4.6}, {"order": "no moments", "energy_meV_per_magnetic_atom": 0}], "dimensions_of_bonding": 3, "is_polar": false, "nearest_neighbours_Å": {"Sr–Ag": 3.36, "Ba–Ag": 3.51}, "neighbours": {"Ba": "8 Ag (4 at 3.51 and 4 at 3.58 Å), 1 Sr at 3.92 Å and 5 Ba (4 at 4.04 and 1 at 4.09 Å)", "Sr": "8 Ag at 3.36 Å and 2 Ba at 3.92 Å", "Ag1": "8 Ba at 3.51 Å", "Ag2": "4 Sr at 3.36 Å, 1 Ag at 3.52 Å and 4 Ba at 3.58 Å"}, "lowest_mixture_of_other_formulas": [{"formula": "BaAg", "space_group": "Pnma", "share_of_atoms": 0.667, "formation_energy_eV_per_atom": -0.267, "structure_is_from": "the Materials Project"}, {"formula": "SrAg", "space_group": "Pnma", "share_of_atoms": 0.333, "formation_energy_eV_per_atom": -0.289, "structure_is_from": "the Materials Project"}], "energy_above_that_mixture_meV_per_atom": 49}, "notes_on_the_results": {"notes": ["This is the lowest state found from eight collinear starts. The list's distances and energies, per magnetic atom, are from rougher runs with fewer k-points, on the structure relaxed from parallel spins. The differences below zero are too small for those runs to tell, and the lowest had no final run. The atoms that count as magnetic here are 1/3 of the Ag."]}, "run_times": {"relaxation_and_ground_state": ["The learned potential PET-MAD, first guess at the structure, which DFT may not use (6 atoms): 13 s on 4 vCPUs (AMD EPYC).", "r²SCAN single point, 13 runs: from 9 s (6 atoms, 50 k-points, spin-polarised) to 2.1 min (12 atoms, 72 k-points, spin-polarised, light settings) on 4 vCPUs, summing to 8.1 min.", "r²SCAN relaxation, 2 runs (6 atoms, 196 k-points, spin-polarised, 5 steps): 12 s each on 16 vCPUs (AMD EPYC).", "r²SCAN single point with band energies (6 atoms, 256 k-points, bands at 115 k-points): 17 s on 4 vCPUs (Intel Xeon).", "Together these used 41 vCPU-minutes."]}}